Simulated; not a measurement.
{"material": "amorphous Ta₅₅La₂₅Ti₂₀ oxide", "family": "optical oxide films and glasses", "design": {"base": "Ta", "second": "Ti", "second_percent": 20, "third": "La", "third_percent": 25, "fourth": null, "fourth_percent": 0}, "nominal_atomic_percent": {"La": 7.94, "O": 68.25, "Ta": 17.46, "Ti": 6.35}, "method": "One cell of this glass, which learned potentials quenched from the melt and DFT then relaxed. One cell's values scatter about the glass's. Springs kept the hot anions from pairing. So fast a quench leaves more disorder than a real glass has, and the composition may really crystallise or unmix. VASP then calculated the cells in r²SCAN+rVV10 at one k-point, without spin. A cell counts as relaxed if no force is over 0.15 eV/Å. A learned potential proposes how the ions follow a strain or a field, and directions in which it slides are pinned. That can leave one cell's modulus a fifth too high. The moduli are Voigt's averages, an upper bound. Neighbours are counted within 1.32 times the cation's usual distance to its three nearest anions, and their means are over the cations. The mean bond length averages each kind of bond's median. The formation energy is from the elements' crystals and molecules, whose runs had their own cutoff and k-meshes, with no correction. The electrons' responses are plain r²SCAN's. The spectrum is of independent electrons on a finer mesh, with the empty bands raised by HSE06's shift. Tauc's line is fitted where α is 30,000 to 200,000 per cm, and no gap is given where it ends well below the cells' lowest transitions. The index is at 633 nm, from ε∞ in a finite field, with that spectrum's dispersion.", "check_against_measurements": {"summary": "Against measurements on dense films and bulk glasses of oxides and oxynitrides, this method's mean error, and its root-mean-square error in a change, were: density 1% low and 5% (45 cases); Young's modulus 18% low and 21% (29 cases); index 1% high and 3% (34 cases); dielectric constant κ 3% low and 37% (76 cases); Tauc gap 13% low and 23% (31 cases, and 1 with no value). Over amorphous materials of all sorts, they were 1% high and 2% for 50 bond lengths, and 1% high and 13% for 53 coordination numbers. No formation energy or thermal conductivity was compared.", "properties": {"density": {"bar": "met", "least_change_taken_as_resolved": "12%"}, "Young's modulus": {"bar": "missed, with an error in a change of 21% (23% among films), against a bar of 11% and 64% for predicting no change", "least_change_taken_as_resolved": "26%"}, "refractive index": {"bar": "missed, with an error in a change of 4.1% among films, against a bar of 3.5% and 19% for predicting no change", "least_change_taken_as_resolved": "7%"}, "dielectric constant κ": {"bar": "missed, with an error in a change of 37% (45% among films), against a bar of 15% and 90% for predicting no change", "least_change_taken_as_resolved": "57%"}, "Tauc gap": {"bar": "missed, with an error in a change of 23%, against a bar of 9% and 39% for predicting no change", "least_change_taken_as_resolved": "26%"}, "mean bond length": {"bar": "missed, with an error in a change of 2.7% among films, against a bar of 2% and 22% for predicting no change", "least_change_taken_as_resolved": "4%"}, "mean coordination number": {"bar": "missed, with an error in a change of 13% (15% among films), against a bar of 10% and 69% for predicting no change", "least_change_taken_as_resolved": "17%"}}}, "atoms_in_the_cell": {"La": 8, "O": 69, "Ta": 18, "Ti": 6}, "density_g_per_cm3": 7.397, "youngs_modulus_gpa": 116.948, "mean_coordination": 6.562, "mean_bond_length_angstrom": 2.148, "formation_energy_ev_per_atom": -3.313, "static_dielectric_constant": 22.975, "refractive_index": 2.2, "tauc_gap_ev": 4.466, "bulk_modulus_gpa": 87.994, "shear_modulus_gpa": 45.737, "electronic_dielectric_constant": 4.648, "hse06_gap_between_levels_at_gamma_ev": 4.35, "failures": [], "structure_from_the_learned_potential": {"cubic_cell_side_angstrom": 11.119, "positions_angstrom": {"La": [[0.258, 5.859, 8.28], [9.555, 0.429, 7.151], [2.075, 0.672, 10.026], [4.865, 4.097, 10.273], [6.144, 9.665, 4.308], [7.37, 2.979, 1.926], [0.568, 6.015, 4.362], [3.92, 6.623, 6.977]], "O": [[1.696, 4.848, 6.578], [5.419, 10.025, 1.956], [3.591, 3.758, 1.328], [0.547, 8.624, 1.259], [0.816, 9.97, 3.653], [1.822, 10.263, 6.023], [0.968, 1.475, 3.1], [3.755, 0.644, 5.517], [8.344, 10.338, 4.98], [10.014, 4.663, 9.841], [1.5, 8.789, 9.964], [10.88, 6.116, 2.246], [2.648, 1.542, 1.154], [7.984, 4.059, 7.83], [5.18, 6.317, 3.715], [2.186, 7.51, 3.507], [3.081, 10.533, 3.134], [10.219, 2.451, 8.185], [4.957, 1.835, 9.515], [7.151, 3.046, 10.446], [5.481, 1.848, 1.023], [2.318, 2.695, 8.587], [4.049, 10.936, 0.098], [2.673, 4.694, 3.357], [3.304, 1.939, 3.494], [8.209, 9.385, 7.573], [8.444, 6.794, 7.753], [0.37, 0.379, 0.493], [8.751, 4.776, 1.083], [0.747, 3.818, 0.975], [2.922, 10.033, 8.219], [4.07, 3.326, 6.099], [10.308, 6.401, 6.234], [6.607, 2.335, 5.702], [10.654, 8.144, 8.751], [0.332, 3.734, 3.633], [7.473, 7.71, 5.227], [9.343, 7.097, 0.119], [9.646, 2.131, 10.916], [9.444, 10.284, 2.36], [3.464, 6.178, 0.876], [0.677, 6.466, 10.754], [6.676, 5.366, 6.053], [7.868, 1.216, 8.787], [4.23, 8.122, 9.968], [0.344, 10.943, 8.482], [5.951, 7.64, 7.894], [5.673, 10.423, 6.987], [9.597, 9.943, 10.786], [2.762, 6.015, 9.202], [6.191, 10.186, 9.874], [5.173, 5.104, 8.212], [9.403, 2.78, 5.501], [3.311, 8.669, 1.091], [7.705, 0.673, 0.578], [10.73, 0.492, 4.932], [7.008, 5.783, 10.015], [7.626, 6.838, 2.625], [4.22, 8.757, 5.666], [9.919, 8.062, 4.346], [7.918, 4.509, 4.087], [9.442, 1.827, 2.552], [6.027, 5.092, 1.245], [10.549, 9.316, 6.462], [1.433, 1.975, 5.713], [5.67, 0.858, 3.549], [6.496, 7.991, 0.474], [5.327, 3.631, 3.475], [1.751, 7.595, 7.194]], "Ta": [[9.96, 9.909, 4.088], [1.983, 8.939, 2.446], [5.085, 9.242, 0.189], [4.279, 0.693, 1.863], [6.57, 1.163, 10.154], [1.88, 0.391, 4.508], [9.031, 3.084, 9.407], [1.975, 3.109, 2.299], [4.926, 2.276, 4.64], [10.609, 5.249, 0.701], [9.099, 7.902, 6.351], [7.464, 6.358, 0.804], [7.785, 3.748, 5.894], [1.038, 9.294, 7.775], [10.643, 8.425, 10.695], [2.662, 7.218, 10.61], [9.7, 0.459, 0.866], [2.363, 3.134, 6.813]], "Ti": [[10.493, 2.229, 3.991], [3.775, 10.218, 6.604], [6.901, 6.16, 4.234], [6.896, 5.86, 8.208], [6.523, 9.344, 8.151], [4.18, 5.2, 2.38]]}}, "structure_relaxed_by_dft": {"cubic_cell_side_angstrom": 10.894, "positions_angstrom": {"La": [[0.519, 5.368, 8.245], [9.421, 0.41, 7.032], [2.064, 0.623, 9.791], [4.602, 4.118, 10.054], [6.192, 9.378, 4.056], [7.273, 2.858, 1.879], [0.516, 5.791, 4.38], [3.941, 6.344, 6.181]], "O": [[1.741, 4.584, 6.345], [5.321, 9.792, 1.875], [3.349, 3.97, 1.244], [0.739, 8.317, 1.095], [0.828, 9.68, 3.38], [1.911, 9.974, 5.818], [0.916, 1.38, 2.9], [3.558, 1.004, 5.677], [8.266, 10.146, 4.823], [9.676, 4.593, 9.706], [1.491, 8.603, 9.606], [10.757, 6.064, 2.225], [2.638, 1.495, 1.069], [7.768, 3.982, 7.771], [5.004, 6.237, 3.897], [2.204, 7.384, 3.863], [3.117, 10.244, 3.164], [10.056, 2.356, 8.185], [4.728, 1.941, 9.095], [6.886, 2.999, 10.287], [5.279, 2.03, 1.043], [2.149, 2.637, 8.351], [4.427, 0.071, 10.779], [2.579, 4.493, 3.459], [3.261, 1.877, 3.386], [8.217, 9.237, 7.428], [8.145, 6.718, 7.825], [0.246, 0.333, 0.363], [8.44, 4.806, 1.219], [0.692, 3.731, 0.829], [3.082, 9.75, 7.997], [4.105, 3.537, 5.872], [10.044, 5.959, 6.329], [6.569, 2.296, 5.562], [10.434, 7.853, 8.417], [0.187, 3.619, 3.383], [7.4, 7.529, 5.3], [9.117, 6.986, 0.15], [9.26, 2.175, 0.091], [9.226, 9.784, 2.218], [2.988, 6.632, 1.519], [0.555, 6.343, 10.487], [6.498, 5.247, 5.982], [7.657, 1.208, 8.674], [4.269, 7.664, 9.98], [0.47, 10.642, 8.216], [5.678, 7.518, 7.58], [5.748, 10.32, 6.599], [9.281, 9.713, 10.391], [2.706, 5.642, 9.579], [6.067, 9.951, 9.395], [4.879, 5.069, 7.968], [9.3, 2.652, 5.487], [3.184, 9.004, 0.831], [7.375, 0.541, 0.576], [10.616, 0.316, 4.796], [6.676, 5.698, 9.891], [7.264, 7.002, 2.642], [4.261, 8.682, 5.371], [9.72, 7.674, 4.342], [7.933, 4.54, 4.077], [9.127, 1.531, 2.646], [5.633, 5.319, 1.307], [10.502, 9.012, 6.223], [1.234, 2.004, 5.42], [5.571, 0.835, 3.47], [6.658, 8.107, 0.333], [5.271, 3.65, 3.357], [1.873, 7.242, 7.066]], "Ta": [[9.815, 9.51, 3.973], [2.121, 8.564, 2.446], [5.089, 9.1, 0.042], [4.255, 0.667, 1.847], [6.188, 1.15, 9.946], [1.815, 0.363, 4.347], [8.739, 2.963, 9.317], [1.862, 3.072, 2.219], [4.883, 2.322, 4.563], [10.31, 5.18, 0.72], [9.061, 7.609, 6.443], [7.217, 6.352, 0.797], [7.732, 3.708, 5.862], [1.166, 8.977, 7.505], [10.408, 8.242, 10.36], [2.5, 7.184, 10.597], [9.361, 0.32, 0.845], [2.45, 2.876, 6.559]], "Ti": [[10.282, 2.078, 3.941], [3.853, 10.089, 6.403], [6.848, 6.094, 4.221], [6.571, 5.794, 8.059], [6.467, 9.135, 7.773], [4.021, 5.23, 2.47]]}}, "run_times": ["melt and quench on the learned potential PET-MAD-S 1.6 (with VASP's single points, to correct its pressure), 6 runs (100 to 104 atoms): 5,820 to 10,568 s each on 4 vCPUs (AMD EPYC, Intel Xeon).", "r²SCAN+rVV10 relaxation in VASP, 6 runs (100 to 104 atoms): 832 to 3,554 s each on 16 vCPUs (AMD EPYC, Intel Xeon).", "r²SCAN response to a field in VASP, 4 runs (101 to 104 atoms): 2,796 to 4,347 s each on 16 vCPUs (AMD EPYC, Intel Xeon).", "r²SCAN response to a field in VASP (again, by damped steps, as the Born charges had missed their sum rule) (101 atoms): 3,078 s on 16 vCPUs (Intel Xeon).", "r²SCAN+rVV10 force constants in VASP, 4 runs (101 to 104 atoms): 1,143 to 2,572 s each on 16 vCPUs (AMD EPYC, Intel Xeon).", "r²SCAN+rVV10 elastic constants in VASP, 6 runs (100 to 104 atoms): 1,655 to 3,079 s each on 16 vCPUs (AMD EPYC).", "HSE06 levels in VASP, 4 runs (101 to 104 atoms): 238 to 587 s each on 16 vCPUs (AMD EPYC, Intel Xeon).", "r²SCAN optical spectrum in VASP, 4 runs (101 to 104 atoms): 1,203 to 1,486 s each on 16 vCPUs (AMD EPYC, Intel Xeon)."]}